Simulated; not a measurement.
{"formula": "La2FeIr4Ge3", "space_group": "P-4m2", "property": "Bader charges", "method": {"name": "r²SCAN, with Bader's analysis of the density", "program": "our DFT code", "known_error": "In our tests on over 100 crystals, our DFT code's and VASP's mean charges of an element differed by 0.01 e in the median, and by about 0.3 e at most, in perchlorates, where our DFT code's match a calculation with all the electrons."}, "notes": ["Sites are numbered by element in the order of the structure's list, and are given only where an element's atoms differ by 0.05 e or more.", "A Bader charge is not an oxidation state: in a salt it's usually smaller, and in an alloy it also counts how the atoms share the space.", "Our own script averages the atoms' charges, and gives any maximum of the density on a bond between two like atoms of a non-metal or metalloid to those atoms.", "Electrons between the atoms, as in an electride, count as an atom's unless the density has a maximum there.", "The values leave out spin–orbit coupling.", "The remaining notes are on the crystal's structure and ground state.", "r²SCAN puts the magnetic metals Cr, Fe and Co too low in energy beside many of their compounds, so one that has been made can seem unstable, most of all where that element is among its competing phases.", "r²SCAN can give a metal moments that are too large, or that the real one lacks, and can choose the wrong order."], "values": {"mean_charges_e": {"La": 1.62, "Fe": 0.53, "Ir": -1.12, "Ge": 0.24}, "charges_of_unlike_sites_e": {"Ir1": -0.86, "Ir2": -0.86, "Ir3": -1.39}, "mean_basin_volumes_Å3": {"La": 20.1, "Fe": 12.2, "Ir": 22.2, "Ge": 14.7}}, "structure": {"cell": {"a": 4.238, "c": 10.297}, "sites": [["La", "2g", 0, 0.5, 0.2477], ["Fe", "1a", 0, 0, 0], ["Ir", "1c", 0.5, 0.5, 0.5], ["Ir", "1d", 0, 0, 0.5], ["Ir", "2g", 0, 0.5, 0.8714], ["Ge", "1b", 0.5, 0.5, 0], ["Ge", "2g", 0, 0.5, 0.6294]], "relaxed_in": "r²SCAN", "starting_structure": "a calculated one from the Alexandria database"}, "ground_state": {"method": "r²SCAN", "program": "our DFT code", "energy_above_hull_meV_per_atom": 10, "magnetic_order": "antiferromagnetic"}, "run_times": {"this_property": ["Our DFT code, r²SCAN single point with Bader charges (20 atoms, 243 k-points, spin-polarised): 80 s on 16 vCPUs (AMD EPYC)."]}}